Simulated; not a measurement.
{"formula": "Li2Tl2PaSe4", "space_group": "C2/m", "property": "refractive index and optical absorption", "method": {"name": "r²SCAN+rVV10 by independent particles, moved to HSE06's gap, without excitons, local fields, phonons or spin–orbit coupling", "program": "dft", "known_error": "We have no test on magnets, and in our tests on 54 other crystals with direct gaps over 1.2 eV, it missed the refractive index measured below the gap by 3% on average."}, "notes": ["Spin–orbit coupling, which is left out, splits a partly filled f shell, and may change the gap and this spectrum markedly.", "The onsets share the error of HSE06's gap. We have no test on such magnets, and in our tests on four magnetic dioxides of actinides HSE06 missed the measured gap by 0.3 eV on average.", "The remaining notes are on the crystal's structure and ground state.", "Few compounds of Pa have been made, so a missing competing phase is likelier than usual.", "A partly filled 5f shell has several states in r²SCAN, and a calculation can end in one that is up to 0.1 eV per atom above the lowest, with another gap and another ranking of the magnetic orders.", "r²SCAN puts the filled 5f levels of protactinium too high and the empty ones too low, so the real gap may be much wider than r²SCAN's.", "The ground state's two gaps alone don't show whether spin–orbit coupling has inverted the bands.", "With spin–orbit coupling a gap in r²SCAN+rVV10 is usually too narrow, unless the bands are inverted, so it needn't be nearer the real one than the gap without.", "r²SCAN+rVV10 can choose the wrong magnetic order, or give one to a crystal that really has none."], "caution": "Some of these results are doubtful; see the notes after them.", "structure": {"cell": {"a": 15.38, "b": 4.26, "c": 7.642, "beta": 110.94}, "sites": [["Li", "4i", 0.3166, 0, 0.01], ["Tl", "4i", 0.1397, 0, 0.5625], ["Pa", "2a", 0, 0, 0], ["Se", "4i", 0.1989, 0, 0.1808], ["Se", "4i", 0.4839, 0, 0.2391]], "relaxed_in": "r²SCAN+rVV10", "starting_structure": "a calculated one from the Alexandria database"}, "values": {"refractive_index_at_long_wavelengths": 2.53, "electronic_permittivity": 6.4, "refractive_index_at_589_nm": 2.77, "refractive_index_at_589_nm_by_polarisation": {"at 20° from a": 2.67, "nearly perpendicular to the ac plane": 2.72, "at 40° from c": 2.92}, "birefringence_at_long_wavelengths": 0.118, "birefringence_at_589_nm": 0.254, "abbe_number": null, "onset_of_direct_absorption_at_1_per_μm_eV": 2.11, "onset_above_band_gap_eV": 0.05, "onset_of_direct_absorption_at_10_per_μm_eV": 3.88, "direct_absorption_at_589_nm_per_μm": 0.79, "efficiency_of_an_ideal_solar_cell_0.5_μm_thick_by_direct_absorption_percent": 17.0}, "ground_state": {"method": "r²SCAN+rVV10", "program": "dft", "energy_above_hull_meV_per_atom": 18, "magnetic_order": "antiferromagnetic"}, "notes_on_the_results": {"notes": ["Every transition is moved up by 1.27 eV, which makes the least direct gap 2.07 eV, as in HSE06. That is also its band gap.", "The transition across r²SCAN+rVV10's least direct gap is forbidden or nearly so: its Kane energy 2|p|²/m is under 0.01 eV. The first transition at that point whose mean Kane energy is 1 eV or more lies 2.99 eV higher.", "Some polarisation reaches 1 per μm at 2.09 eV, and each has done so by 2.32 eV. But they don't all reach it at once until 3.63 eV.", "Up to 9 eV, the mean ε₂, smoothed by 0.1 eV, has peaks of 0.63 at 2.4 eV and 12 at 4.9 eV.", "Light of 589 nm lies above the direct gap, so the index there is the real part of a complex one, which we haven't tested and which can change fast with the wavelength. The mean index rises by 0.0130 from 656 to 486 nm, for an Abbe number of 136.5, which doesn't count, since the crystal absorbs at or near those wavelengths.", "Sunlight (AM1.5G) offers 13.1 mA/cm² above the band gap of 2.07 eV, of which a film 500 nm thick on a mirror, with no reflection at its front, absorbs 10.5. With only the radiative loss of a perfect absorber with that gap, a film's efficiency would be 17.0%. That is as uncertain as the absorption near the edge.", "The shift exceeds the gap that it corrects, so the strength of the absorption near the edge is uncertain. Where that absorption is strong, the index is uncertain too, even at long wavelengths. In a magnet one shift for all transitions is crude, and those within an ion's own shell, which colour many such crystals, are missing. With Tl and Pa, spin–orbit coupling could lower the edge by anything from almost nothing to about 1.2 eV, and no value from this spectrum is corrected for that. If p, d or f levels of Tl and Pa form a band edge, spin–orbit coupling mixes them, which can brighten a weak or forbidden transition, though not one that parity forbids, and can shrink the spread between polarisations. r²SCAN+rVV10 misplaces the f levels of Pa, so the transitions from or to them are unreliable.", "The remaining notes are on the crystal's structure and ground state.", "The ground state's moments on protactinium are the spins alone, without the orbital moments that spin–orbit coupling brings. The real moments on protactinium, and their order, may be quite different, or they may vanish."]}, "run_times": {"this_property": ["HSE06 single point with band energies, 2 runs (18 atoms, 3×3×3 k-mesh, bands at 14 k-points, spin-polarised): 8.5 to 12 min each on 32 vCPUs.", "PBEsol+U single point, 2 runs (18 atoms, 8 k-points, spin-polarised): 9 s to 1.8 min each on 4 vCPUs (AMD EPYC).", "PBEsol+U search for the lowest filling of the orbitals (18 atoms, 8 k-points, spin-polarised, light settings): 1.9 min on 4 vCPUs (AMD EPYC).", "r²SCAN+rVV10 single point with independent-particle optics, 2 runs (18 atoms, 120 k-points, spin-polarised): 90 s (1 k-point for the optics, 52 empty bands) and 46 min (109 empty bands, k·p interpolation between the k-points) on 16 vCPUs (Intel Xeon).", "Together these used 24 vCPU-hours."]}}